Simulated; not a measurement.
{"formula": "Li4MnSiO6", "space_group": "C2", "property": "band gap", "method": {"name": "HSE06, without phonons or spin–orbit coupling", "program": "dft", "known_error": "In our tests on 44 magnetic insulators of 3d metals, HSE06 missed the measured gap, mostly an edge of absorption, by 0.7 eV on average, and was usually too wide."}, "notes": ["Whether the gap is direct is judged in the zone of the magnetic cell, which is twice as large as the crystal's primitive cell and folds its bands.", "Excitations within a partly filled d shell can absorb light far below this gap.", "The remaining notes are on the crystal's structure and ground state.", "r²SCAN+U can choose the wrong magnetic order, or give one to a crystal that really has none."], "caution": "The crystal's structure or ground state is in some doubt; see the notes after the results.", "values": {"band_gap_eV": 4.38, "gap_type": "indirect", "least_direct_gap_eV": 4.42, "sizes_of_the_largest_moments_within_atomic_spheres_μB": {"Mn": 2.63}}, "structure": {"cell": {"a": 4.833, "b": 8.36, "c": 4.962, "beta": 109.33}, "sites": [["Li", "2a", 0, 0, 0], ["Li", "2a", 0, 0.3208, 0], ["Li", "2a", 0, 0.6613, 0], ["Li", "2b", 0, 0.1603, 0.5], ["Mn", "2b", 0, 0.4931, 0.5], ["Si", "2b", 0, 0.8276, 0.5], ["O", "4c", 0.2109, 0.6684, 0.7199], ["O", "4c", 0.233, 0.8377, 0.2844], ["O", "4c", 0.2432, 0.9749, 0.7183]], "relaxed_in": "r²SCAN+U (U = 1.7 eV on Mn)", "starting_structure": "a calculated one from the Open Quantum Materials Database"}, "ground_state": {"method": "r²SCAN+U", "program": "dft", "energy_above_hull_meV_per_atom": 35, "band_gap_eV": 3.15, "magnetic_order": "antiferromagnetic", "kind_of_order_is_decided_in_this_method": false}, "notes_on_the_results": {"notes": ["The remaining notes are on the crystal's structure and ground state.", "The magnetic order is undecided, since the lowest states are too close to rank with confidence.", "The gap depends on the order: in r²SCAN+U and on the same k-points, another state, with a net moment of 3.0 μB per formula unit, has a gap that is 0.23 eV narrower."]}, "run_times": {"this_property": ["HSE06 single point with band energies (24 atoms, 30 k-points, bands at 8 k-points, spin-polarised): 73 s on 16 vCPUs (Intel Xeon)."]}}